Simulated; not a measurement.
{"material": "amorphous As₃₂Ge₁₀S₅₈", "nominal_atomic_percent": {"As": 32.0, "Ge": 10.0, "S": 58.0}, "how_its_cells_were_made": "A learned potential (a NEP) cooled 6 melts of about 100 atoms (starting temperature 1200 K) at 0.7 K/ps, under 0.3 GPa, and another, PET-MAD, annealed them. VASP, in r²SCAN+rVV10 without spin, then relaxed each glass's atoms and volume at 0 K. The melts were cooled under a load, which was chosen to bring six trial glasses near their measured densities. So fast a quench leaves more disorder than a real glass has, and the composition may really crystallise or unmix.", "cell": "Number 1 of 6. One cell's values scatter about the glass's.", "atoms_in_the_cell": {"As": 32, "Ge": 10, "S": 58}, "structure": {"method": "A learned potential's quench, last relaxed in r²SCAN+rVV10 by our DFT code.", "cubic_cell_side_angstrom": 13.974, "positions_angstrom": {"As": [[12.08, 9.71, 10.74], [5.3, 2.96, 11.56], [6.77, 2.1, 4.85], [7.64, 7.92, 12.41], [3.25, 6.75, 2.93], [0.73, 12.0, 10.99], [12.44, 0.43, 9.09], [13.35, 3.58, 6.93], [5.99, 9.13, 3.37], [2.81, 13.91, 8.96], [8.17, 11.03, 1.29], [12.21, 2.79, 2.33], [8.58, 2.76, 6.48], [2.3, 9.58, 1.76], [1.85, 6.05, 5.86], [8.04, 12.96, 13.68], [10.47, 4.38, 1.48], [2.71, 11.55, 6.02], [12.78, 13.14, 12.22], [4.63, 12.12, 8.97], [9.27, 4.52, 11.85], [6.06, 0.64, 7.58], [11.62, 8.98, 6.17], [7.48, 4.36, 2.73], [0.14, 4.5, 2.34], [10.83, 1.14, 4.85], [8.03, 9.31, 5.87], [11.88, 6.46, 1.41], [9.71, 9.35, 0.31], [3.78, 5.37, 7.25], [0.25, 6.92, 7.66], [10.13, 12.2, 2.22]], "Ge": [[12.2, 3.05, 10.71], [13.64, 9.98, 13.59], [11.1, 11.88, 5.24], [5.32, 1.26, 0.14], [11.35, 6.2, 10.4], [2.27, 1.42, 1.58], [6.17, 7.51, 8.29], [4.11, 5.92, 10.57], [2.29, 13.23, 3.52], [4.95, 9.37, 11.04]], "S": [[2.5, 8.71, 3.84], [1.5, 10.94, 12.83], [11.06, 10.95, 7.25], [6.09, 13.3, 0.89], [1.11, 11.55, 4.37], [0.01, 9.22, 1.64], [1.39, 1.3, 3.63], [10.76, 2.89, 12.4], [11.77, 10.05, 4.15], [1.06, 4.03, 5.39], [9.55, 4.97, 3.48], [3.15, 7.7, 0.85], [4.25, 2.45, 1.72], [4.27, 4.81, 12.49], [4.01, 1.57, 8.03], [5.9, 9.95, 5.53], [6.33, 13.48, 9.52], [4.0, 1.22, 12.29], [6.19, 5.8, 9.72], [13.9, 10.48, 9.58], [2.69, 4.87, 9.22], [7.84, 7.2, 6.88], [3.24, 7.97, 10.77], [6.28, 4.31, 4.69], [1.54, 13.05, 7.28], [9.64, 0.75, 6.76], [9.65, 0.04, 0.94], [9.67, 4.97, 9.63], [11.82, 3.15, 5.32], [11.1, 2.28, 8.94], [6.58, 9.36, 9.48], [4.17, 7.6, 7.32], [6.86, 2.58, 13.21], [13.1, 8.3, 12.21], [2.58, 13.18, 1.31], [4.14, 11.45, 11.05], [12.46, 5.67, 6.98], [13.07, 1.62, 0.53], [7.12, 2.54, 8.17], [12.93, 6.11, 3.39], [8.24, 7.59, 0.61], [11.49, 8.08, 9.23], [13.86, 8.77, 6.35], [8.19, 8.6, 3.7], [9.14, 9.62, 12.11], [0.94, 2.4, 0.07], [11.22, 13.13, 10.57], [7.8, 2.09, 2.85], [11.94, 11.45, 13.53], [4.1, 12.87, 4.76], [12.5, 13.62, 5.15], [13.56, 5.42, 0.33], [10.5, 6.36, 12.45], [5.83, 9.13, 13.05], [5.43, 6.94, 3.55], [9.17, 12.53, 4.29], [13.84, 1.54, 10.58], [13.24, 5.02, 10.5]]}}, "density": {"method": "The volume that VASP's r²SCAN+rVV10 gave after the learned potential's quench.", "known_error": "It was about 4% under the measured density in 32 chalcogenide glasses and films.", "g_per_cm3": 3.03}, "thermal_conductivity": {"method": "Calculated by the harmonic theory of Allen and Feldman, in r²SCAN+rVV10 without spin, by our plane-wave PAW DFT code. That relaxed the cell's atoms again at its volume, to 0.003 eV/Å, and found its force constants by perturbation theory, at 300 eV and Γ. They were interpolated to 4×4×4 wavevectors, with the long-ranged forces of the Born charges. A mode's diffusivity sums its couplings to the others by the heat flux, and we gave that sum's delta function a Gaussian's standard deviation of 0.59 meV, which is four spacings of the lower half of the modes. The modes have Bose–Einstein statistics, and the structure is frozen at every temperature. Anharmonicity, the long free paths of sound waves, any electrons' heat and a film's interfaces are left out.", "known_error": "It usually reads low, and it failed its check on changes. For about 35 chalcogenide glasses and films at room temperature, it gave a median of about 0.75 of the measured value, and 0.6 to 1.15 for eight in ten. Most bulk selenides read about 0.7, as did Ge₂Sb₂Te₅, the best-measured film, while one laboratory's films and two Te-rich glasses mostly read high. It followed the changes among bulk Ge–Ga–Se glasses, but among like tellurides it did worse than assuming none. Other temperatures are unchecked, and many such glasses soften or crystallise below 600 K.", "cautions": ["Some of these results are doubtful; see the notes after them."], "at_300_k_w_per_m_k": 0.176, "along_x_y_and_z_at_300_k_w_per_m_k": [0.157, 0.206, 0.166], "by_temperature_w_per_m_k": {"100 K": 0.146, "150 K": 0.161, "200 K": 0.169, "250 K": 0.174, "300 K": 0.176, "400 K": 0.179, "500 K": 0.181, "600 K": 0.182}, "notes_on_the_results": {"cautions": ["In this cell, some interpolated modes away from Γ are imaginary, and are left out."]}}, "dielectric_response": {"method": "Perturbation theory in r²SCAN+rVV10 by our DFT code, on one shifted k-point, with the ions' part from the harmonic modes at Γ. One soft mode can dominate that part in a cell.", "known_error": "These weren't checked against measurements, and defect levels in a quenched cell's gap can inflate them. In 99 chalcogenide cells the electronic constant was a median 6% above that of a method in VASP, and the static one 9%.", "electronic_dielectric_constant": 5.55, "static_dielectric_constant": 7.65, "mean_born_charges_e": {"As": 1.43, "Ge": 2.67, "S": -1.25}}, "run_times": ["r²SCAN+rVV10 relaxation, perturbation theory with a field and Allen–Feldman sums in our DFT code (100 atoms): 628 s on 16 vCPUs (AMD EPYC)."]}